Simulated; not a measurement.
{"fragment": "(CH3)2NNH2", "formula": "C2H8N2", "covered_by": "(EtCp)*, 3 in the cell, or 1.9 a nm²", "abbreviations": {"EtCp": "ethylcyclopentadienyl, C7H9"}, "face": "Rh(111)", "about": "Part of a network of reactions for the thermal atomic layer deposition of Rh on itself. The slab was cut from the crystal at rev-vdW-DF2's lattice (a = 3.811 Å), and is 6.6 Å thick, with its lowest 50% of atoms held. In rev-vdW-DF2's tests of this slab with Cl, CO and an adatom, a finer k-mesh than the energies' moved an energy of adsorption by up to 0.01 eV (0.6%), a wider cell (where the site was the same) by 0.04 eV (2.1%), and more held layers by 0.06 eV (3.0%), where the percentages are of those energies' mean size. The clean slab has no moment in rev-vdW-DF2, but r²SCAN+rVV10 has a magnetic state that is 3 meV an atom lower, which isn't used.", "method": "Plane-wave PAW DFT in our DFT code. rev-vdW-DF2 made the structures and vibrations, from starts that learned potentials proposed, and r²SCAN+rVV10, optB88-vdW and RPBE are single points on those structures. optB88-vdW is close kin to rev-vdW-DF2, so their agreement shows little. RPBE has no dispersion, so it binds large fragments too weakly, to the slab and to each other. A star marks what is adsorbed. Energies are electronic, with no zero-point energy unless they say so. PET-MAD ran with D3 dispersion. The slab is Rh100, with its lowest 50 atoms held, in a cell of 1.57 nm² by 25 Å, with a dipole correction. Its k-mesh is 2×2 shifted for structures and 3×3 for energies, which are extrapolated from a Gaussian smearing of 0.2 eV. Each energy had a search for lower electronic states. rev-vdW-DF2's also tested for a magnet, and the other methods have spin only where it found one. In a bond or a structure the slab's atoms are marked (s) and the layer's (l), and z is from the slab's highest atom under the layer alone. Atoms count as bonded within 1.22 times the sum of their covalent radii plus 0.1 Å, and hollows of different stacking aren't told apart. Wavenumbers are with the slab held still, so by the reduced mass the stretch of a bond to one of its atoms is too low, by up to about half where that atom is much the lighter. The layer is held still too, so the stretch of a heavy atom's bond to one of its light atoms can be several times too low. The layer's copies are spectators, and whatever the equation names is added to them. Every structure has that same count, which stay whole on the slab but are arranged anew, and its energy is taken against the layer alone, as its own search arranged it, which needn't be the lowest way. What is added can squeeze the spectators into the rest of a small cell, which can cost more than on a wide face at this coverage. Only a metal atom that is added, bare or in a complex, may bond to spectators, and not if one of its ligands is their like. Any other bond to one counts as another species, and so as another step. Whether such a layer would form, or last at a process's temperature, isn't tested here.", "the_layer_alone_in_rev-vdW-DF2": {"copies_by_their_bonds": {"C to 1 Rh (×5)": 3}}, "known_errors": ["Against 9 binding energies of H, O and small molecules on Ru, Rh and Ir, derived from measurements, the mean absolute error was 0.33 eV (29% of the mean size) in rev-vdW-DF2, 0.49 (43%) in r²SCAN+rVV10, 0.33 (29%) in optB88-vdW and 0.29 (25%) in RPBE. In rev-vdW-DF2, all of them were too strong. RPBE's error is mostly that of NH₃ and two alkanes, which it binds too weakly or not at all. In rev-vdW-DF2, 7 differences between them of over 0.2 eV (0.61 on average) were 25% off, and 100% had the right sign. So rev-vdW-DF2 missed our pass mark (0.2 eV and 25%, with differences under 50% off and 85% right in sign). Trends between faces are barely tested. No measured case had a halogen, a precursor or a large ligand, or was on Mo or a compound.", "That check is of clean faces. Among spectators only two values were checked, water's binding among O on Ru and CO's barrier to burning among O on Rh (with 0.44 of a layer, against the measured 0.5), and the mean absolute error was 0.18 eV (20% of the mean size) in rev-vdW-DF2, 0.33 (37%) in r²SCAN+rVV10, 0.18 (21%) in optB88-vdW and 0.27 (30%) in RPBE. These are too few for a pass.", "A lower arrangement may exist. A fragment that is no step's reactant has seldom had such a start.", "Of 161 random states and tops on covered faces, a search twice as long from another seed found one lower by over 0.1 eV for 29 (18%), by 1.12 eV at most, and only a higher one for 25. It found one for 1 of the 2 that had none.", "In 14 random cases with no spin in the narrower cells, VASP's r²SCAN+rVV10 gave the saddles' heights over their two ends within 0.008 eV of this program's on average (1.0% of their mean size), and 0.04 eV at worst."], "search": "The learned potential PET-MAD relaxed 73 starts, and then 32 changes to the lowest. Another learned potential relaxed the lowest again. DFT relaxed 4 of the proposed structures.", "reaction": "(CH3)2NNH2(g) → (CH3)2NNH2*", "its_energy_eV": {"covered": {"rev-vdW-DF2": -1.18, "r²SCAN+rVV10": -1.36, "optB88-vdW": -1.25, "RPBE": 0.01, "range": "1.37 eV, 144% of their mean size (0.18 eV without RPBE)", "signs": "too near zero to tell"}, "clean": {"rev-vdW-DF2": -1.7, "r²SCAN+rVV10": -1.99, "optB88-vdW": -1.72, "RPBE": -0.36}}, "rise_from_the_clean_face_eV": {"rev-vdW-DF2": 0.52, "r²SCAN+rVV10": 0.63, "optB88-vdW": 0.47, "RPBE": 0.37, "range": "0.26 eV, 52% of their mean size (0.16 eV without RPBE)", "signs": "agree"}, "in_rev-vdW-DF2": {"bonded": "N to 1 Rh (×2)", "bonded_on_the_clean_face": "N to 1 Rh (×2)", "bonds_to_the_slab_Å": {"N5–Rh(s)": [2.27], "N10–Rh(s)": [2.14]}, "own_bonds_Å": {"C1–N5": 1.48, "N5–C6": 1.47, "N5–N10": 1.48}, "bader_charge_e": 0.19, "bader_charges_e": {"C1": 0.28, "N5": -0.62, "C6": 0.28, "N10": -0.67}, "work_function_eV": {"the_layer_alone": 3.77, "with_it": 3.34}, "wavenumbers_cm-1": "73 100 110 184 205 275 285 349 393 427 501 532 736 906 984 1024 1066 1086 1150 1192 1284 1365 1388 1396 1406 1417 1430 1525 2845 2875 2912 2956 3030 3034 3228 3323", "to_the_nearest_spectators_Å": ["H3–H(l) 2.19", "H7–H(l) 2.36", "H8–H(l) 2.39"], "structure_Å": "C1 0.00 0.00 2.86; H2 0.73 0.64 2.34; H3 0.41 -1.02 2.93; H4 -0.22 0.39 3.87; N5 -1.23 -0.07 2.05; C6 -2.23 -0.92 2.72; H7 -3.15 -0.93 2.11; H8 -1.84 -1.94 2.77; H9 -2.44 -0.54 3.75; N10 -1.80 1.29 1.89; H11 -1.06 1.97 2.07; H12 -2.57 1.43 2.57; Rh(s) -0.91 -0.64 -0.12; Rh(s) -2.25 1.66 -0.16; H(l) 1.99 -2.44 2.41; H(l) -5.25 0.10 2.42; H(l) -2.74 -4.10 2.32"}, "notes": ["Some of the clean face's values are from a cell of another width."], "run_times": ["a search for a fragment's layers with the learned potential PET-MAD (196 atoms): 5,414 s on 16 vCPUs (AMD EPYC).", "anneals by molecular dynamics, and relaxations with a learned potential, and not DFT (148 atoms): 151 s on one shared H100.", "relaxations with a learned potential, and not DFT, 2 runs (148 to 160 atoms): 1 to 2 s each on one shared H100.", "rev-vdW-DF2 relaxation of a slab in our DFT code, 8 runs (148 to 160 atoms): 222 to 813 s each on 16 vCPUs (AMD EPYC, Intel Xeon).", "rev-vdW-DF2 single point on a slab in our DFT code, with a search for lower electronic states, 4 runs (148 to 160 atoms): 108 to 1,848 s each on 16 vCPUs (AMD EPYC, Intel Xeon).", "a search for a fragment's poses with the learned potential PET-MAD (112 atoms): 608 s on 16 vCPUs (AMD EPYC).", "a search for a fragment's poses among spectators with the learned potential PET-MAD (160 atoms): 765 s on 16 vCPUs (AMD EPYC).", "r²SCAN+rVV10 single point on a slab in our DFT code, with a search for lower electronic states, 2 runs (148 to 160 atoms): 394 to 562 s each on 16 vCPUs (AMD EPYC).", "optB88-vdW single point on a slab in our DFT code, with a search for lower electronic states, 2 runs (148 to 160 atoms): 137 to 185 s each on 16 vCPUs (AMD EPYC).", "RPBE single point on a slab in our DFT code, with a search for lower electronic states, 2 runs (148 to 160 atoms): 149 to 222 s each on 16 vCPUs (AMD EPYC, Intel Xeon).", "rev-vdW-DF2 force constants of an adsorbate by finite differences in our DFT code, 2 runs (160 atoms): 1,488 to 1,660 s each on 16 vCPUs (AMD EPYC)."]}